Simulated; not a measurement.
{"formula": "Ca3Pt2Ga2", "space_group": "Pbcm", "property": "vacancy", "of": {"defect": "Pt vacancy", "charge": 0}, "method": {"name": "r²SCAN supercell, relaxed in a fixed cell", "program": "dft", "known_error": "In 25 pure metals the vacancy's energy was 0.3 eV from the measured one on average and up to 1.1 eV off; no alloy or metallic compound was checked, and of magnetic compounds only two oxides, whose O vacancies were 0.3 and 0.9 eV too high."}, "notes": ["It is in a supercell of 56 atoms that repeats every 9.8 Å.", "In the compound the chemical potential of Pt is at most its element's, and wherever it is lower, the vacancy costs less by as much.", "The values leave out spin–orbit coupling."], "values": {"formation_energy_with_its_atom_put_in_its_element_eV": 2.67, "the_same_with_no_atom_moved_eV": 2.78, "element_as": "fcc Pt (space group Fm-3m)", "change_of_net_moment_muB": 0.0}, "structure": {"cell": {"a": 5.76, "b": 7.873, "c": 13.784}, "sites": [["Ca", "4d", 0.1304, 0.2422, 0.25], ["Ca", "8e", 0.3571, 0.6067, 0.5984], ["Pt", "8e", 0.1386, 0.5306, 0.0934], ["Ga", "4c", 0.1192, 0.25, 0], ["Ga", "4d", 0.3552, 0.5904, 0.25]], "relaxed_in": "r²SCAN", "starting_structure": "a calculated one from the Materials Project"}, "ground_state": {"method": "r²SCAN", "program": "dft", "energy_above_hull_meV_per_atom": 0, "magnetic_order": "none"}, "notes_on_the_results": {"notes": ["Relaxing moves the nearest atoms: 3 Ga by 0.08 Å outwards on average; 1 Ca by 0.05 Å inwards.", "A learned potential (PET-OMat) gave DFT its first guess, and found no other low minimum by pushing the atoms around this vacancy."]}, "run_times": {"this_property": ["The learned potential PET-OMat, relaxations of a supercell with a vacancy (55 atoms, 1 defect position): 26 s on 16 vCPUs (AMD EPYC).", "r²SCAN relaxation in a fixed cell, 2 runs (16 k-points, 4 steps): 2.0 min (55 atoms) and 2.2 min (56 atoms) on 16 vCPUs (Intel Xeon).", "r²SCAN single point, 4 runs (55 atoms): from 74 s (16 k-points) to 5.3 min (16 k-points, spin-polarised) on 16 vCPUs, summing to 14 min.", "r²SCAN single point, 2 runs (28 atoms): 34 s (32 k-points) and 2.5 min (288 k-points) on 4 vCPUs (Intel Xeon 6975P-C).", "Together these used 5.1 vCPU-hours.", "Its runs, timed or not, include those on the perfect crystal, but not any shared ones behind its element's energy."]}}